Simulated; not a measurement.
{"formula": "Pd7Ga3", "space_group": "C2/m", "property": "surface energy and work function", "of": {"face": "(5 1 0)", "termination": "Pd, with Pd at 0.09 Å and Pd3Ga3 at 0.29 Å beneath it as cut"}, "method": {"name": "r²SCAN on a slab", "program": "dft", "known_error": "In our r²SCAN tests, work functions were 0.2 eV too low on average and up to 0.7 (37 faces of 16 crystals), and five elements' mean surface energies within 21% of measurement; compounds' are untested."}, "notes": ["The surface stress is rough: in our test on one face of a metal, it went from 0.8 to 1.9 N/m with the mesh and the thickness.", "The cut breaks 24.1 Pd–Ga (2.52 to 3.12 Å) and 24.1 Pd–Pd (2.80 to 3.03 Å) bonds per nm², for the two new faces together.", "The slab is bare and stoichiometric. A learned potential (PET-OMat) chose its cut and starting positions, from which r²SCAN relaxed it. A reconstruction may have been missed, and no other thickness was tried."], "structure": {"cell": {"a": 13.609, "b": 4.073, "c": 5.474, "beta": 105.06}, "sites": [["Pd", "2a", 0, 0, 0], ["Pd", "4i", 0.206, 0, 0.6382], ["Pd", "4i", 0.3735, 0, 0.1121], ["Pd", "4i", 0.4185, 0, 0.643], ["Ga", "2c", 0, 0, 0.5], ["Ga", "4i", 0.1911, 0, 0.1641]], "relaxed_in": "r²SCAN", "starting_structure": "a calculated one from the Materials Project", "slab": {"atoms": 50, "thickness_A": 11.0, "surface_cell": {"a": 5.47, "b": 12.25, "gamma": 98.3}}}, "values": {"surface_energy_J_per_m2": 1.4, "work_function_eV": 4.78, "tensile_surface_stress_averaged_over_directions_N_per_m": 2.1, "outer_atoms_move_out_from_slab_middle_A": {"Pd": -0.17}}, "ground_state": {"method": "r²SCAN", "program": "dft", "energy_above_hull_meV_per_atom": 1, "magnetic_order": "none"}, "run_times": {"this_property": ["The learned potential PET-OMat, first guess at the structure, which DFT may not use (10 atoms): 13 s on 4 vCPUs (AMD EPYC).", "The learned potential PET-OMat, screening and relaxations of candidate slabs, 3 runs (at most 112 atoms): from 40 s (1 face) to 2.9 min (16 faces) on 16 vCPUs, summing to 4.7 min.", "r²SCAN relaxation in a fixed cell, 3 runs (cell with vacuum, 4 steps): from 68 s (50 atoms, 21 k-points) to 95 s (50 atoms, 24 k-points) on 16 vCPUs (AMD EPYC), summing to 3.9 min.", "r²SCAN single point, 6 runs: from 41 s (10 atoms, 1,392 k-points) to 1.9 min (50 atoms, 48 k-points, cell with vacuum) on 16 vCPUs (AMD EPYC), summing to 8.2 min.", "Together these used 4.5 vCPU-hours.", "These runs were for 3 cuts of its faces together."]}}